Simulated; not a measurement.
{"formula": "Sc3Ag4Al2", "space_group": "C2/m", "property": "Bader charges", "method": {"name": "r²SCAN, with Bader's analysis of the density", "program": "our DFT code", "known_error": "In our tests on over 100 crystals, our DFT code's and VASP's mean charges of an element differed by 0.01 e in the median, and by about 0.3 e at most, in perchlorates, where our DFT code's match a calculation with all the electrons."}, "notes": ["Sites are numbered by element in the order of the structure's list, and are given only where an element's atoms differ by 0.05 e or more.", "A Bader charge is not an oxidation state: in a salt it's usually smaller, and in an alloy it also counts how the atoms share the space.", "Our own script averages the atoms' charges, and gives any maximum of the density on a bond between two like atoms of a non-metal or metalloid to those atoms.", "Electrons between the atoms, as in an electride, count as an atom's unless the density has a maximum there."], "values": {"mean_charges_e": {"Sc": 1.53, "Ag": -1.43, "Al": 0.56}, "charges_of_unlike_sites_e": {"Ag1": -1.59, "Ag2": -1.28}, "mean_basin_volumes_Å3": {"Sc": 12.1, "Ag": 25.9, "Al": 15.0}}, "structure": {"cell": {"a": 10.165, "b": 4.541, "c": 8.506, "beta": 120.2}, "sites": [["Sc", "2a", 0, 0, 0], ["Sc", "4i", 0.3386, 0, 0.3255], ["Ag", "4i", 0.0698, 0, 0.3966], ["Ag", "4i", 0.2863, 0, 0.9413], ["Al", "4i", 0.3787, 0, 0.7091]], "relaxed_in": "r²SCAN", "starting_structure": "a calculated one from the Alexandria database"}, "ground_state": {"method": "r²SCAN", "program": "our DFT code", "energy_above_hull_meV_per_atom": 70, "magnetic_order": "none"}, "run_times": {"this_property": ["Our DFT code, r²SCAN single point with Bader charges (9 atoms, 576 k-points): 12 s on 16 vCPUs (AMD EPYC)."]}}